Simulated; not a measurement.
{"material": "amorphous Nb₆₅Ti₃₅ oxide", "family": "optical oxide films and glasses", "design": {"base": "Nb", "second": "Ti", "second_percent": 35, "third": null, "third_percent": 0, "fourth": null, "fourth_percent": 0}, "nominal_atomic_percent": {"Nb": 19.55, "O": 69.92, "Ti": 10.53}, "method": "The learned potential PET-MAD-S 1.6 cooled 6 melts of about 102 atoms (starting temperature 3300 to 3700 K) at 73 to 81 K/ps, with its pressure corrected to DFT's, to 45% of their starting temperature, and then to 300 K in a few ps. r²SCAN+rVV10 then relaxed each glass's atoms and volume at 0 K. Springs kept the hot anions from pairing. So fast a quench leaves more disorder than a real glass has, and the composition may really crystallise or unmix. VASP then calculated the cells in r²SCAN+rVV10 at one k-point, without spin. A cell counts as relaxed if no force is over 0.15 eV/Å. A learned potential proposes how the ions follow a strain or a field, and directions in which it slides are pinned. That can leave one cell's modulus a fifth too high. The moduli are Voigt's averages, an upper bound. Neighbours are counted within 1.32 times the cation's usual distance to its three nearest anions, and their means are over the cations. The mean bond length averages each kind of bond's median. The formation energy is from the elements' crystals and molecules, whose runs had their own cutoff and k-meshes, with no correction. The electrons' responses are plain r²SCAN's. The spectrum is of independent electrons on a finer mesh, with the empty bands raised by HSE06's shift. Tauc's line is fitted where α is 30,000 to 200,000 per cm, and no gap is given where it ends well below the cells' lowest transitions. The index is at 633 nm, from ε∞ in a finite field, with that spectrum's dispersion.", "check_against_measurements": {"summary": "Against measurements on dense films and bulk glasses of oxides and oxynitrides, this method's mean error, and its root-mean-square error in a change, were: density 1% low and 5% (45 cases); Young's modulus 18% low and 21% (29 cases); index 1% high and 3% (34 cases); dielectric constant κ 3% low and 37% (76 cases); Tauc gap 13% low and 23% (31 cases, and 1 with no value). Over amorphous materials of all sorts, they were 1% high and 2% for 50 bond lengths, and 1% high and 13% for 53 coordination numbers. No formation energy or thermal conductivity was compared.", "properties": {"density": {"bar": "met", "least_change_taken_as_resolved": "12%"}, "Young's modulus": {"bar": "missed, with an error in a change of 21% (23% among films), against a bar of 11% and 64% for predicting no change", "least_change_taken_as_resolved": "26%"}, "refractive index": {"bar": "missed, with an error in a change of 4.1% among films, against a bar of 3.5% and 19% for predicting no change", "least_change_taken_as_resolved": "7%"}, "dielectric constant κ": {"bar": "missed, with an error in a change of 37% (45% among films), against a bar of 15% and 90% for predicting no change", "least_change_taken_as_resolved": "57%"}, "Tauc gap": {"bar": "missed, with an error in a change of 23%, against a bar of 9% and 39% for predicting no change", "least_change_taken_as_resolved": "26%"}, "mean bond length": {"bar": "missed, with an error in a change of 2.7% among films, against a bar of 2% and 22% for predicting no change", "least_change_taken_as_resolved": "4%"}, "mean coordination number": {"bar": "missed, with an error in a change of 13% (15% among films), against a bar of 10% and 69% for predicting no change", "least_change_taken_as_resolved": "17%"}}}, "density_g_per_cm3": {"mean": 4.209, "standard_error": 0.023, "cells": 6}, "youngs_modulus_gpa": {"mean": 83.434, "standard_error": 4.326, "cells": 6}, "refractive_index": {"mean": 2.248, "standard_error": 0.015, "cells": 4}, "static_dielectric_constant": {"mean": 26.594, "standard_error": 1.827, "cells": 4}, "tauc_gap_ev": {"mean": 4.119, "standard_error": 0.062, "cells": 4}, "mean_coordination": {"mean": 5.587, "standard_error": 0.055, "cells": 6}, "mean_bond_length_angstrom": {"mean": 1.951, "standard_error": 0.007, "cells": 6}, "formation_energy_ev_per_atom": {"mean": -2.983, "standard_error": 0.004, "cells": 6}, "reuss_lower_bound_on_youngs_modulus_gpa": 69.965, "neighbours": {"Nb": {"O": {"number": 5.758, "median_distance_angstrom": 1.973}}, "O": {"Nb": {"number": 1.614, "median_distance_angstrom": 1.973}, "Ti": {"number": 0.787, "median_distance_angstrom": 1.906}}, "Ti": {"O": {"number": 5.266, "median_distance_angstrom": 1.906}}}, "spectrum": {"note": "Near and below the gap it includes the defect states that so fast a quench leaves.", "photon_energy_ev": [3.1, 3.6, 4.1, 4.6, 5.1, 5.6, 6.1, 6.6, 7.1], "epsilon_2": [0.0, 0.0, 0.022, 1.136, 4.167, 6.147, 6.475, 6.006, 5.574]}, "notes_on_the_results": {"remarks": ["Cell 4's response to a field is kept, but is doubtful. ", "HSE06's highest filled and lowest empty levels at Γ, which may be a defect's, lie 4.04, 4.27, 4.21, 4.14 eV apart in the cells. It puts the six levels on each side of the gap 1.10 eV further apart, on average, than r²SCAN does.", "Tauc's line is fitted to the cells' mean r²SCAN spectrum of independent electrons, raised by that much, where α is 30,000 to 200,000 cm⁻¹. α first reaches 10,000 cm⁻¹ at 4.25 eV and 100,000 cm⁻¹ at 4.65 eV.", "The cells' own indices are 2.281, 2.239, 2.211, 2.262, and those cells' mean density is 4.212 g/cm³."]}, "run_times": ["melt and quench on the learned potential PET-MAD-S 1.6 (with VASP's single points, to correct its pressure), 5 runs (100 to 103 atoms): 4,369 to 9,290 s each on 4 vCPUs (AMD EPYC, Intel Xeon).", "r²SCAN+rVV10 relaxation in VASP, 6 runs (100 to 103 atoms): 605 to 2,819 s each on 16 vCPUs (AMD EPYC, Intel Xeon).", "r²SCAN response to a field in VASP, 4 runs (100 to 103 atoms): 2,321 to 4,018 s each on 16 vCPUs (AMD EPYC, Intel Xeon).", "r²SCAN response to a field in VASP (again, by damped steps, as the Born charges had missed their sum rule), 2 runs (103 atoms): 5,253 to 7,002 s each on 16 vCPUs (AMD EPYC).", "r²SCAN+rVV10 force constants in VASP, 4 runs (100 to 103 atoms): 694 to 1,014 s each on 16 vCPUs (AMD EPYC, Intel Xeon).", "r²SCAN+rVV10 elastic constants in VASP, 6 runs (100 to 103 atoms): 1,095 to 3,212 s each on 16 vCPUs (AMD EPYC, Intel Xeon).", "HSE06 levels in VASP, 4 runs (100 to 103 atoms): 288 to 528 s each on 16 vCPUs (AMD EPYC, Intel Xeon).", "r²SCAN optical spectrum in VASP, 4 runs (100 to 103 atoms): 753 to 1,361 s each on 16 vCPUs (AMD EPYC, Intel Xeon).", "melt and quench on the learned potential PET-MAD-S 1.6 (103 atoms): 4,792 s on 4 vCPUs (Intel Xeon).", "r²SCAN response to a field in VASP (again, by damped steps, as the Born charges had missed their sum rule), with no result: 7,841 s on 16 vCPUs (AMD EPYC)."]}